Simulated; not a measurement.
{"formula": "DyFeGe2O7", "space_group": "C2/m", "property": "Bader charges", "method": {"name": "r²SCAN+U (U = 2.5 eV on Fe), with Bader's analysis of the density", "program": "our DFT code", "known_error": "In our tests on ten compounds of lanthanides with 4f in the core, our DFT code's charge on the lanthanide was 0.03 to 0.08 e higher than VASP's, and no other element's differed by more."}, "notes": ["A Bader charge is not an oxidation state: in a salt it's usually smaller, and in an alloy it also counts how the atoms share the space.", "Our own script averages the atoms' charges, and gives any maximum of the density on a bond between two like atoms of a non-metal or metalloid to those atoms.", "The remaining notes are on the crystal's structure and ground state.", "Dy is calculated as trivalent, with its 4f electrons held in the core, so their moment and levels are left out. Its PAW file is pslibrary's, regenerated with an added f projector that was set by agreement with VASP.", "In our tests on oxides, the gap in r²SCAN with a U missed measured ones by 0.5 eV on average, and was about as often too wide as too narrow.", "r²SCAN+U can choose the wrong magnetic order, or give one to a crystal that really has none."], "structure": {"cell": {"a": 10.765, "b": 8.5, "c": 6.708, "beta": 117.71}, "sites": [["Dy", "4g", 0, 0.2116, 0], ["Fe", "4h", 0, 0.3028, 0.5], ["Ge", "4i", 0.2212, 0, 0.5154], ["Ge", "4i", 0.3002, 0, 0.0705], ["O", "4i", 0.1301, 0, 0.0309], ["O", "4i", 0.3166, 0, 0.8142], ["O", "4i", 0.3686, 0, 0.4656], ["O", "8j", 0.1124, 0.1651, 0.4024], ["O", "8j", 0.1128, 0.3213, 0.8298]], "relaxed_in": "r²SCAN+U (U = 2.5 eV on Fe)", "starting_structure": "a calculated one from the Materials Project"}, "values": {"mean_charges_e": {"Dy": 2.27, "Fe": 1.98, "Ge": 2.5, "O": -1.32}, "mean_basin_volumes_Å3": {"Dy": 13.9, "Fe": 8.0, "Ge": 7.5, "O": 14.1}}, "ground_state": {"method": "r²SCAN+U", "program": "our DFT code", "energy_above_hull_meV_per_atom": 25, "magnetic_order_without_4f_moments": "antiferromagnetic"}, "notes_on_the_results": {"notes": ["The remaining notes are on the crystal's structure and ground state.", "The crystal's relaxation began in space group P2_1/m with 44 atoms in the primitive cell, and ended within 0.03 Å of the higher symmetry of space group C2/m."]}, "run_times": {"this_property": ["Our DFT code, r²SCAN+U single point with Bader charges (88 atoms, 36 k-points, spin-polarised): 2.7 min on 16 vCPUs (AMD EPYC)."]}}